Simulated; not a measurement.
{"formula": "NiMoO4", "space_group": "C2/m", "property": "vacancy", "of": {"defect": "Mo vacancy", "site": ["Mo", "4i", 0.2194, 0, 0.8619], "charge": 0}, "method": {"name": "r²SCAN+U (U = 2.4 eV on Ni and 2.7 eV on Mo) supercell, relaxed in a fixed cell", "program": "dft", "known_error": ""}, "notes": ["It is in a ferromagnetic supercell of 120 atoms that repeats every 11.4 Å.", "With a U, the energy of elemental Mo has a shift that is fitted to measured formation enthalpies.", "In the compound the chemical potential of Mo is at most its element's, and wherever it is lower, the vacancy costs less by as much.", "Only the neutral defect was calculated, though in a crystal with a gap a charged one may cost less.", "An element's sites are numbered in the order in which the structure lists them.", "The remaining notes are on the crystal's structure and ground state.", "In our tests on oxides of divalent Mn or Ni, the gap in r²SCAN with a U was mostly too narrow, by up to 1.8 eV.", "r²SCAN+U can choose the wrong magnetic order, or give one to a crystal that really has none."], "caution": "The crystal's structure or ground state is in some doubt; see the notes after the results.", "values": {"formation_energy_with_its_atom_put_in_its_element_eV": 10.39, "element_as": "Mo's fitted energy", "change_of_net_moment_muB": -2.0}, "structure": {"cell": {"a": 9.611, "b": 8.794, "c": 7.649, "beta": 114.04}, "sites": [["Ni", "4g", 0, 0.1856, 0], ["Ni", "4i", 0.1852, 0, 0.3426], ["Mo", "4h", 0, 0.2188, 0.5], ["Mo", "4i", 0.2194, 0, 0.8619], ["O", "4i", 0.1504, 0, 0.0604], ["O", "4i", 0.1529, 0, 0.5888], ["O", "8j", 0.0012, 0.1514, 0.7368], ["O", "8j", 0.1559, 0.3381, 0.5793], ["O", "8j", 0.1612, 0.3443, 0.0783]], "relaxed_in": "r²SCAN+U (U = 2.4 eV on Ni and 2.7 eV on Mo)", "starting_structure": "a calculated one from the Materials Project"}, "ground_state": {"method": "r²SCAN+U", "program": "dft", "energy_above_hull_meV_per_atom": 0, "magnetic_order": "ferromagnetic", "kind_of_order_is_decided_in_this_method": false}, "notes_on_the_results": {"notes": ["Of the sites that DFT relaxed, the cheapest is Mo2.", "Relaxing moves the nearest atoms: 4 O by between 0.39 Å inwards and 0.22 Å outwards. That counts only the distance from the site, and the whole move is up to 1.85 Å. The distances that shorten by 0.4 Å or more, to under 3.6 Å, are 1 O–O from 2.74 to 1.24 Å, 1 O–O from 2.80 to 1.56 Å, 1 Ni–O from 4.28 to 2.99 Å, 1 Ni–O from 4.64 to 3.15 Å, 1 O–O from 2.80 to 2.34 Å, 1 Ni–O from 4.37 to 3.38 Å and 6 more, which may include new bonds.", "The crystal's gap in r²SCAN+U is 3.13 eV, and the vacancy leaves 1.0 empty states in it, about 1.3 eV above the valence band, and 1.0 empty states in it, about 1.9 eV above the valence band. Further empty levels lie down to about 0.1 eV under the conduction band, and its filled levels lie up to about 0.3 eV above the valence band.", "If Mo's charge in the crystal is +6, as was assumed, its vacancy leaves six holes. A U can hold them on single atoms, so relaxations were started with them on chosen atoms, and with none chosen. In the lowest, no single atom with a U takes up much of them. Of the three starts, two ended in that state. The start on 2 Ni at 3.2 Å, 2 Ni at 3.7 Å, 1 Ni at 3.9 Å and 1 Ni at 4.9 Å ended with them on no single atom with a U, 0.07 eV higher, and with a net moment of 40.0 μB in the cell against the lowest's 38.0. No start put a lone hole on a single anion. Other placements may be lower.", "A learned potential (PET-OMat) gave DFT its first guesses. It also pushed the atoms around this vacancy to look for other minima, and the lowest that it reached in that way led DFT to the same energy as another starting structure. Five further starting structures for DFT, on one of the sites, had a new bond or two between the vacancy's anions, or one anion moved into the empty site. Those gave no clearly lower form. Also relaxed: Mo1 from a pushed guess, 0.01 eV higher (its largest move is O's 2.03 Å and its shortest new contact is O–O at 1.27 Å); Mo1 from its first guess, 0.06 eV higher (its largest move is O's 1.74 Å and its shortest new contact is O–O at 1.21 Å); Mo2 from a starting structure with bonded anions, 0.07 eV higher (its largest move is O's 1.83 Å and its shortest new contact is O–O at 1.23 Å); Mo2 from a starting structure with an anion in the empty site, 0.14 eV higher; Mo2 from a starting structure with bonded anions, 0.66 eV higher; Mo2 from a starting structure with an anion in the empty site, 1.43 eV higher.", "The remaining notes are on the crystal's structure and ground state.", "The magnetic order is undecided, since the lowest states are too close to rank with confidence.", "The gap depends on the order: in r²SCAN+U and on the same k-points, another state, with opposed spins and no net moment, has a gap that is 0.14 eV wider."]}, "run_times": {"this_property": ["The learned potential PET-OMat, relaxations of a supercell with a vacancy (119 atoms, 2 defect positions): 4.6 min on 16 vCPUs (AMD EPYC).", "r²SCAN+U relaxation in a fixed cell, 23 runs (119 atoms, 8 k-points, spin-polarised): from 4.5 min (7 steps) to 23 min (18 steps) on 16 vCPUs, summing to 4.5 h.", "r²SCAN+U single point, 2 runs (24 atoms, spin-polarised): 14 s (40 k-points) and 24 s (90 k-points) on 16 vCPUs.", "r²SCAN+U relaxation in a fixed cell, 9 runs (8 k-points, spin-polarised): from 2.9 min (120 atoms, 5 steps) to 19 min (119 atoms, 21 steps) on 16 vCPUs (AMD EPYC), summing to 2.0 h.", "r²SCAN+U single point, 5 runs (119 atoms, 18 k-points, spin-polarised): 4.6 to 5.7 min each on 16 vCPUs (AMD EPYC), summing to 27 min.", "Together these used 113 vCPU-hours.", "Its runs, timed or not, include those on the perfect crystal, but not any shared ones behind its element's energy."]}}